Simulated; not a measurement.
{"formula": "Li5Mn3O8", "space_group": "P1", "property": "effective masses", "method": {"name": "r²SCAN+U without spin–orbit coupling or phonons, as the bare bands' conductivity masses, averaged over each edge's carriers at 300 K", "program": "The DFT code and BoltzTraP2 26.3.1"}, "notes": ["A carrier's mass is the harmonic mean over directions.", "The distance to the next band is the least at one k-point, among the states within 0.1 eV of the edge.", "The moments are held in their order, which a real crystal may have lost at 300 K. Another order, even of nearly the same energy, can halve or double a heavy mass.", "These masses can depend strongly on the U, and with the same U two codes differed by a quarter in one of our tests. Real carriers in such a crystal may hop as small polarons, which are left out.", "The remaining notes are on the crystal's structure and ground state.", "In our tests on oxides, the gap in r²SCAN with a U missed measured ones by 0.5 eV on average, and was about as often too wide as too narrow.", "r²SCAN+U can choose the wrong magnetic order, or give one to a crystal that really has none."], "caution": "Some of these results are doubtful; see the notes after them.", "structure": {"cell": {"a": 4.915, "b": 4.999, "c": 5.846, "alpha": 91.32, "beta": 91.3, "gamma": 108.51}, "sites": [["Li", "1a", 0, 0, 0], ["Li", "1a", -0.0009, 0.493, 0.7628], ["Li", "1a", 0.0022, 0.0053, 0.5312], ["Li", "1a", 0.4828, 0.9887, 0.7776], ["Li", "1a", 0.5112, 0.0043, 0.2616], ["Mn", "1a", 0.0061, 0.51, 0.2577], ["Mn", "1a", 0.5002, 0.5019, 0.5167], ["Mn", "1a", 0.5009, 0.499, 0.0037], ["O", "1a", 0.2515, 0.7334, 0.4949], ["O", "1a", 0.2535, 0.7212, 0.0289], ["O", "1a", 0.2658, 0.2902, 0.2543], ["O", "1a", 0.2664, 0.2533, 0.7848], ["O", "1a", 0.7126, 0.7245, 0.7727], ["O", "1a", 0.7522, 0.2805, 0.025], ["O", "1a", 0.7682, 0.2908, 0.4846], ["O", "1a", 0.7679, 0.7388, 0.2386]], "relaxed_in": "r²SCAN+U (U = 1.7 eV on Mn)", "starting_structure": "a calculated one from the Alexandria database"}, "values": {"electron_mass_mₑ": 5.0, "electron_masses_by_direction_mₑ": {"at 15° from [11−1]": 3.0, "at 14° from [111]": 4.5, "at 6° from [1−10]": 22}, "electron_density_of_states_mass_mₑ": 4.8, "effective_density_of_conduction_states_at_300_K_per_cm3": 2.6e+20, "distance_to_the_next_conduction_band_of_its_spin_eV": 0.14, "hole_mass_mₑ": 2.6, "hole_masses_by_direction_mₑ": {"at 17° from c": 1.2, "at 20° from [110]": 3.6, "along [1−10]": 40}, "hole_density_of_states_mass_mₑ": 3.7, "effective_density_of_valence_states_at_300_K_per_cm3": 1.8e+20, "distance_to_the_next_valence_band_of_its_spin_eV": 1.28}, "ground_state": {"method": "r²SCAN+U", "program": "dft", "energy_above_hull_meV_per_atom": 30, "magnetic_order": "antiferromagnetic"}, "notes_on_the_results": {"notes": ["The gap of these bands, 1.23 eV, is well under HSE06's, 2.54, but HSE06 can overstate the gaps of such compounds, so either may be the nearer.", "The magnetic cell is twice as large as the crystal's primitive cell. That folds the bands, so the next band can be the same one, brought from another wavevector."], "on_the_method": {"known_error": "We have no test on magnets or on bands as narrow as its electrons', whose masses depend strongly on the functional and the U, and whose real carriers often hop as small polarons."}}, "run_times": {"this_property": ["r²SCAN+U single point with band energies, 5 runs (32 atoms, 160 k-points, spin-polarised): from 1.8 min (bands at 98 k-points) to 4.5 min (bands at 320 k-points) on 16 vCPUs (Intel Xeon), summing to 17 min.", "BoltzTraP2, band interpolation and Boltzmann transport (32 atoms, 10 bands, 628 irreducible k-points): 14 s on 4 vCPUs (AMD EPYC).", "Together these used 4.7 vCPU-hours."]}}